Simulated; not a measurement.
{"formula": "LaAgIn", "space_group": "P-6m2", "property": "Bader charges", "method": {"name": "r²SCAN, with Bader's analysis of the density", "program": "our DFT code", "known_error": "In our tests on over 100 crystals, our DFT code's and VASP's mean charges of an element differed by 0.01 e in the median, and by about 0.3 e at most, in perchlorates, where our DFT code's match a calculation with all the electrons."}, "notes": ["A Bader charge is not an oxidation state: in a salt it's usually smaller, and in an alloy it also counts how the atoms share the space.", "Our own script averages the atoms' charges, and gives any maximum of the density on a bond between two like atoms of a non-metal or metalloid to those atoms.", "Electrons between the atoms, as in an electride, count as an atom's unless the density has a maximum there."], "caution": "The crystal's structure or ground state is in some doubt; see the notes after the results.", "values": {"mean_charges_e": {"La": 1.42, "Ag": -0.79, "In": -0.63}, "mean_basin_volumes_Å3": {"La": 24.3, "Ag": 26.6, "In": 28.8}}, "structure": {"cell": {"a": 4.94, "c": 3.772}, "sites": [["La", "1a", 0, 0, 0], ["Ag", "1d", "1/3", "2/3", 0.5], ["In", "1f", "2/3", "1/3", 0.5]], "relaxed_in": "r²SCAN", "starting_structure": "a calculated one from the Alexandria database"}, "ground_state": {"method": "r²SCAN", "program": "our DFT code", "energy_above_hull_meV_per_atom": 21, "magnetic_order": "ferromagnetic", "kind_of_order_is_decided_in_this_method": false}, "notes_on_the_results": {"notes": ["The remaining notes are on the crystal's structure and ground state.", "The crystal lies 21 meV per atom above another structure of this formula, one from Alexandria in space group Imm2.", "The magnetic order is undecided, since the lowest states are too close to rank with confidence. DFT often gives a metal weak moments that the real one lacks, so this one's may not be real."]}, "run_times": {"this_property": ["Our DFT code, r²SCAN single point with Bader charges (3 atoms, 3,528 k-points, spin-polarised): 87 s on 4 vCPUs (AMD EPYC)."]}}